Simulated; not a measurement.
{"material": "amorphous Al₀.₆Hf₀.₄O₁.₇ on GaP", "family": "amorphous insulators on silicon, germanium and other cubic channels", "design": {"channel": "GaP", "host": "Al", "guest": "Hf", "share": 0.4, "nitrogen": 0}, "what": "one cell of amorphous Al₀.₆Hf₀.₄O₁.₇", "formula": "Al24Hf16O68", "method": "Quenched from the melt with the learned potential PET-MAD, which also gave the vibrations, and relaxed with its cell in r²SCAN (our DFT code). The gap with vibrations is from one snapshot, so its difference from the gap at rest is noisy. A gap is at Γ. It passes over one filled level for every 20 anions, and up to as many empty ones that are spread over fewer than ten atoms. The optical permittivity is from r²SCAN in VASP.", "check_against_measurements": {"summary": "This method failed its check, against internal photoemission from one group on 12 channels and photoemission from seven groups on silicon. Between channels, a change in the insulator's conduction edge over the channel's valence edge was 0.68 eV off (root mean square), where 0.5 was allowed and predicting no change gives 0.70. A change of insulator was 0.69 eV off for electrons, against 0.64, and 0.87 for holes, against 0.92. Without silica, both were about twice as far off as predicting no change. Against internal photoemission, the conduction edges of insulators other than silica lay 0.5 eV too low on silicon, on average, and 0.5 eV too high on germanium. Barriers for holes were 0.7 eV too high on average, and Al₂O₃'s and HfO₂'s on silicon 0.9 to 2.3 eV too high. Nine of the alloy channels weren't compared, SiGe among them. The channel's gap, which the barrier for electrons subtracts, is unchecked, as are the density, the permittivity and the bonds.", "properties": {}}, "caveats": ["By our own rule, a cell is partly crystallised if its cations' strongest Bragg peak is over half a perfect crystal's. Glassy ones have 0.15 to 0.4 of it, and some lie between.", "The hybrid's gaps of these glasses can miss those of real films by about 2 eV either way. Silica's is 9.9 eV against a measured 8.9 (Afanas'ev and Stesmans, 2000)."], "quench_ps": 13.8, "partly_crystallised": false, "density_g_cm3": 5.7, "optical_permittivity_zz": 3.228, "gap_ev": {"r2scan": 4.73, "hse06": 5.787, "dielectric_dependent_pbe0": 7.111, "dielectric_dependent_pbe0_with_vibrations": 6.948}, "cations": {"Al": {"anions_around": 4.458, "median_bond_angstrom": 1.796}, "Hf": {"anions_around": 6.438, "median_bond_angstrom": 2.116}}, "largest_force_left_ev_angstrom": 0.032, "structure_from_learned_potential": {"lattice_angstrom": [[10.99, 0.0, 0.0], [0.0, 10.99, 0.0], [0.0, 0.0, 10.99]], "sites_fractional": [["O", 0.3828, 0.1522, 0.6457], ["Al", 0.139, 0.8916, 0.9048], ["O", 0.0434, 0.9246, 0.0415], ["O", 0.5329, 0.297, 0.9229], ["Al", 0.5257, 0.749, 0.798], ["Al", 0.9893, 0.0377, 0.2748], ["O", 0.8305, 0.7453, 0.5944], ["O", 0.0131, 0.9793, 0.8316], ["Al", 0.0074, 0.608, 0.8289], ["O", 0.7864, 0.9622, 0.0067], ["O", 0.9806, 0.5603, 0.9927], ["Hf", 0.4447, 0.8089, 0.115], ["Al", 0.753, 0.6215, 0.6581], ["O", 0.2678, 0.8795, 0.0261], ["O", 0.7149, 0.4624, 0.0446], ["O", 0.9299, 0.1336, 0.3866], ["Al", 0.6231, 0.6564, 0.3155], ["Al", 0.9449, 0.7304, 0.3376], ["O", 0.9327, 0.1222, 0.149], ["O", 0.6901, 0.8212, 0.8013], ["O", 0.2761, 0.981, 0.5028], ["O", 0.9374, 0.3848, 0.1483], ["O", 0.7455, 0.1998, 0.5444], ["O", 0.5105, 0.8577, 0.9506], ["O", 0.2267, 0.4309, 0.0338], ["Al", 0.8812, 0.4643, 0.4561], ["Hf", 0.8294, 0.2492, 0.2436], ["O", 0.2136, 0.3396, 0.6072], ["O", 0.3195, 0.464, 0.2787], ["O", 0.7181, 0.9461, 0.4983], ["O", 0.9321, 0.9361, 0.6129], ["O", 0.1286, 0.7307, 0.8665], ["O", 0.5546, 0.6542, 0.1668], ["Al", 0.9982, 0.0535, 0.6932], ["Hf", 0.6419, 0.9976, 0.8946], ["Hf", 0.8836, 0.5686, 0.1453], ["O", 0.2601, 0.2033, 0.413], ["O", 0.4418, 0.4182, 0.5459], ["O", 0.3217, 0.7053, 0.4908], ["O", 0.985, 0.3873, 0.5397], ["Hf", 0.0455, 0.3185, 0.6817], ["O", 0.0329, 0.2235, 0.935], ["Al", 0.0041, 0.7833, 0.6008], ["Hf", 0.5602, 0.1014, 0.219], ["O", 0.3628, 0.3475, 0.8001], ["O", 0.589, 0.6386, 0.91], ["O", 0.6078, 0.8909, 0.1932], ["O", 0.5806, 0.5291, 0.405], ["Hf", 0.1565, 0.8277, 0.1639], ["Al", 0.2231, 0.7041, 0.7254], ["O", 0.3121, 0.204, 0.9954], ["Hf", 0.4646, 0.6183, 0.5318], ["Al", 0.5625, 0.9077, 0.4723], ["Al", 0.7402, 0.6969, 0.8985], ["O", 0.9319, 0.5668, 0.3485], ["O", 0.7843, 0.368, 0.3719], ["Al", 0.3137, 0.5263, 0.1354], ["Hf", 0.6385, 0.3544, 0.5105], ["O", 0.2661, 0.845, 0.3107], ["Al", 0.5794, 0.5488, 0.043], ["O", 0.5564, 0.08, 0.0355], ["O", 0.1749, 0.8364, 0.6372], ["Hf", 0.0583, 0.3874, 0.9973], ["Hf", 0.3865, 0.3262, 0.3613], ["O", 0.7559, 0.1886, 0.9002], ["O", 0.7661, 0.4912, 0.5704], ["O", 0.4812, 0.0676, 0.8208], ["Hf", 0.3091, 0.039, 0.3247], ["Al", 0.7716, 0.8949, 0.6448], ["O", 0.5118, 0.9004, 0.6227], ["O", 0.8363, 0.6163, 0.8017], ["Al", 0.3297, 0.4245, 0.6683], ["O", 0.7284, 0.0896, 0.297], ["O", 0.5563, 0.7556, 0.4208], ["O", 0.0534, 0.4451, 0.8161], ["Al", 0.2179, 0.8219, 0.4691], ["Al", 0.7485, 0.1887, 0.7128], ["Hf", 0.3699, 0.0437, 0.9774], ["Al", 0.673, 0.2985, 0.9936], ["Al", 0.7868, 0.0818, 0.4465], ["Al", 0.2487, 0.1842, 0.5691], ["O", 0.491, 0.0137, 0.3781], ["O", 0.7761, 0.7009, 0.2742], ["O", 0.4421, 0.4717, 0.0511], ["O", 0.2527, 0.9914, 0.8356], ["Al", 0.3778, 0.3471, 0.9638], ["O", 0.0173, 0.703, 0.1902], ["O", 0.1178, 0.1383, 0.6416], ["Hf", 0.7774, 0.8605, 0.1602], ["O", 0.3972, 0.1947, 0.2341], ["O", 0.5885, 0.6504, 0.6701], ["O", 0.3167, 0.5767, 0.6858], ["O", 0.9112, 0.8948, 0.2847], ["Al", 0.4769, 0.229, 0.7693], ["O", 0.9114, 0.1904, 0.7159], ["O", 0.3709, 0.7831, 0.7654], ["O", 0.7956, 0.714, 0.0452], ["O", 0.558, 0.2665, 0.3787], ["Hf", 0.938, 0.0744, 0.9712], ["O", 0.0518, 0.6479, 0.6765], ["O", 0.6793, 0.2474, 0.145], ["Hf", 0.3506, 0.9596, 0.6799], ["O", 0.0553, 0.7781, 0.4455], ["O", 0.6117, 0.2834, 0.6937], ["O", 0.2997, 0.6847, 0.1308], ["O", 0.7289, 0.0292, 0.7315], ["O", 0.4, 0.983, 0.1638], ["O", 0.1402, 0.0128, 0.2468]]}, "structure_after_r2scan": {"lattice_angstrom": [[10.866, -0.139, 0.07], [-0.139, 10.898, -0.164], [0.07, -0.164, 11.299]], "sites_fractional": [["O", 0.3801, 0.1498, 0.6573], ["Al", 0.139, 0.8871, 0.9081], ["O", 0.0426, 0.9231, 0.0414], ["O", 0.5296, 0.2981, 0.9202], ["Al", 0.5218, 0.73, 0.8127], ["Al", 0.9949, 0.0474, 0.2733], ["O", 0.83, 0.7452, 0.5958], ["O", 0.0121, 0.9738, 0.8333], ["Al", 0.0035, 0.6069, 0.8256], ["O", 0.7809, 0.9667, 0.0104], ["O", 0.9702, 0.5618, 0.9856], ["Hf", 0.4387, 0.8135, 0.121], ["Al", 0.7471, 0.6243, 0.6624], ["O", 0.2652, 0.8791, 0.028], ["O", 0.7159, 0.5025, 0.1059], ["O", 0.9387, 0.1481, 0.3809], ["Al", 0.6177, 0.6518, 0.3098], ["Al", 0.9442, 0.7373, 0.3378], ["O", 0.9386, 0.1242, 0.15], ["O", 0.6794, 0.8061, 0.8207], ["O", 0.2737, 0.9905, 0.5013], ["O", 0.9436, 0.3918, 0.1461], ["O", 0.7488, 0.1908, 0.5471], ["O", 0.5037, 0.8554, 0.9606], ["O", 0.2228, 0.4323, 0.0263], ["Al", 0.8777, 0.4706, 0.4573], ["Hf", 0.8366, 0.2613, 0.2359], ["O", 0.2165, 0.338, 0.6091], ["O", 0.3038, 0.4593, 0.2749], ["O", 0.7281, 0.9493, 0.4794], ["O", 0.9475, 0.9369, 0.6082], ["O", 0.1303, 0.7276, 0.8629], ["O", 0.5395, 0.6647, 0.1728], ["Al", 0.0021, 0.0535, 0.7021], ["Hf", 0.6454, 0.9802, 0.8853], ["Hf", 0.8785, 0.5743, 0.1456], ["O", 0.2812, 0.2131, 0.421], ["O", 0.4509, 0.4157, 0.5521], ["O", 0.3268, 0.7056, 0.4803], ["O", 0.9784, 0.3998, 0.5458], ["Hf", 0.044, 0.321, 0.6737], ["O", 0.0165, 0.2252, 0.9364], ["Al", 0.0123, 0.7819, 0.5989], ["Hf", 0.5631, 0.104, 0.222], ["O", 0.3645, 0.3544, 0.8017], ["O", 0.5868, 0.6223, 0.9222], ["O", 0.6062, 0.8997, 0.1923], ["O", 0.5507, 0.5228, 0.384], ["Hf", 0.1559, 0.8321, 0.1668], ["Al", 0.2247, 0.7033, 0.7236], ["O", 0.3124, 0.2013, 0.9918], ["Hf", 0.4658, 0.6206, 0.5294], ["Al", 0.5665, 0.9094, 0.463], ["Al", 0.7398, 0.6886, 0.9085], ["O", 0.9216, 0.5746, 0.3522], ["O", 0.7878, 0.3599, 0.3782], ["Al", 0.3047, 0.5242, 0.1383], ["Hf", 0.6419, 0.3398, 0.5195], ["O", 0.271, 0.851, 0.3087], ["Al", 0.5745, 0.55, 0.0609], ["O", 0.5625, 0.0861, 0.0327], ["O", 0.1874, 0.8334, 0.6333], ["Hf", 0.051, 0.3932, 0.9894], ["Hf", 0.4005, 0.3442, 0.358], ["O", 0.7426, 0.1624, 0.8854], ["O", 0.7528, 0.4981, 0.563], ["O", 0.4862, 0.061, 0.8223], ["Hf", 0.3128, 0.0491, 0.3264], ["Al", 0.7866, 0.9002, 0.6144], ["O", 0.5067, 0.9067, 0.6049], ["O", 0.8312, 0.6137, 0.8003], ["Al", 0.3354, 0.4238, 0.67], ["O", 0.7357, 0.0942, 0.2887], ["O", 0.571, 0.7511, 0.4261], ["O", 0.051, 0.4448, 0.8111], ["Al", 0.2244, 0.8241, 0.4635], ["Al", 0.7463, 0.1731, 0.7114], ["Hf", 0.3706, 0.0396, 0.9765], ["Al", 0.6412, 0.2262, 0.9928], ["Al", 0.7944, 0.0914, 0.4331], ["Al", 0.254, 0.1788, 0.5689], ["O", 0.4937, 0.0123, 0.3721], ["O", 0.7721, 0.7099, 0.2703], ["O", 0.4387, 0.4651, 0.0631], ["O", 0.2531, 0.9857, 0.8389], ["Al", 0.3725, 0.3494, 0.9626], ["O", 0.0193, 0.7089, 0.1954], ["O", 0.1195, 0.1387, 0.6432], ["Hf", 0.7783, 0.8683, 0.1633], ["O", 0.4056, 0.2047, 0.2359], ["O", 0.5829, 0.6462, 0.6768], ["O", 0.3165, 0.5781, 0.6754], ["O", 0.9169, 0.9021, 0.2861], ["Al", 0.4752, 0.2273, 0.7736], ["O", 0.9103, 0.1881, 0.7154], ["O", 0.3772, 0.7825, 0.767], ["O", 0.8031, 0.7279, 0.0445], ["O", 0.5652, 0.259, 0.3833], ["Hf", 0.9408, 0.0653, 0.9777], ["O", 0.0501, 0.6502, 0.6768], ["O", 0.6862, 0.2539, 0.1385], ["Hf", 0.3522, 0.9574, 0.6794], ["O", 0.0584, 0.7795, 0.4459], ["O", 0.6133, 0.271, 0.6954], ["O", 0.2902, 0.6842, 0.1313], ["O", 0.7299, 0.0077, 0.7198], ["O", 0.3997, 0.9933, 0.1618], ["O", 0.1463, 0.0193, 0.2448]]}, "run_times": ["r²SCAN and HSE06 on the channel's crystal in our DFT code (8 atoms): 15 s on 16 vCPUs (AMD EPYC).", "melt, quench and vibrations of the glass with PET-MAD, 6 runs (108 atoms): 1,012 to 2,528 s each on 4 vCPUs (AMD EPYC, Intel Xeon).", "r²SCAN relaxation of the glass in our DFT code, 6 runs (108 atoms): 90 to 277 s each on 16 vCPUs (AMD EPYC, Intel Xeon).", "levels of the glass in our DFT code, once with HSE06 and twice with dielectric-dependent PBE0, 6 runs (108 atoms): 257 to 540 s each on 16 vCPUs (AMD EPYC, Intel Xeon).", "melt and quench of the insulator on the channel with PET-MAD, 10 runs (235 atoms): 700 to 1,082 s each on 16 vCPUs (AMD EPYC, Intel Xeon).", "r²SCAN relaxation of the stack in our DFT code, 10 runs (235 atoms): 134 to 686 s each on 16 vCPUs (AMD EPYC, Intel Xeon)."]}